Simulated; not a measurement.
{"formula": "Mg2As2O7", "space_group": "C2/m", "property": "Seebeck coefficient against doping and temperature", "of": {"carriers": "electrons"}, "method": {"name": "Boltzmann equation at a constant relaxation time, on HSE06's bands with spin–orbit coupling, as our own script fitted them to its levels and r²SCAN's", "program": "The DFT code and BoltzTraP2 26.3.1"}, "notes": ["BoltzTraP2 interpolated the bands from 209 k-points that symmetry leaves distinct, and misses further points near the edges by about 1 meV.", "Each mass is that of one parabolic band with as many electrons and the same conductivity or Seebeck coefficient.", "The values without an axis are for grains of all orientations side by side. In so low a symmetry the axes are the conductivity's principal ones, which are found anew at each doping and temperature.", "While one sign of carrier conducts, the coefficient depends on how the relaxation time changes with energy, and not on its length. The second set of values has scattering in proportion to the density of states, which in doped crystals missed measurements by more, nearly always falling short, and sometimes had the wrong sign.", "The highest power factor is sought among the dopings of 10¹⁷ to 10²¹ per cm³ that give the coefficient the carriers' own sign, and leave the Fermi level within 0.5 eV of the gap.", "Doping only moves the Fermi level in the static crystal's bands, which is crude at 10²¹ per cm³. Phonon drag and polarons are left out, and whether the crystal can be so doped or so heated isn't calculated.", "The remaining notes are on the crystal's structure and ground state.", "The gap in r²SCAN is typically 20 to 30% too narrow, by our tests."], "caution": "Some of these results are doubtful; see the notes after them.", "structure": {"cell": {"a": 6.564, "b": 8.528, "c": 4.773, "beta": 103.41}, "sites": [["Mg", "4g", 0, 0.3109, 0], ["As", "4i", 0.2344, 0, 0.4014], ["O", "2c", 0, 0, 0.5], ["O", "4i", 0.4025, 0, 0.7255], ["O", "8j", 0.2338, 0.1639, 0.2093]], "relaxed_in": "r²SCAN", "starting_structure": "a measured one from the Crystallography Open Database"}, "values": {"net_doping_per_cm3": [1e+18, 1e+19, 1e+20, 1e+21], "seebeck_coefficient_microvolt_per_K": {"300 K": [-380, -191, -58, null], "600 K": [-470, -276, -109, null], "900 K": [-525, -328, -149, null]}, "seebeck_coefficient_with_scattering_by_density_of_states_microvolt_per_K": {"300 K": [-330, -149, -36, null], "600 K": [-420, -228, -73, null], "900 K": [-473, -278, -105, null]}, "seebeck_coefficient_by_axis_microvolt_per_K": {"best conducting": {"300 K": [-380, -192, -59, null], "600 K": [-471, -276, -109, null], "900 K": [-525, -329, -149, null]}, "second": {"300 K": [-380, -192, -58, null], "600 K": [-471, -276, -109, null], "900 K": [-525, -328, -148, null]}, "third": {"300 K": [-380, -191, -58, null], "600 K": [-470, -276, -109, null], "900 K": [-524, -328, -148, null]}}, "conductivity_over_relaxation_time_1e18_per_ohm_m_s": {"300 K": [0.067, 0.66, 6.2, null], "600 K": [0.065, 0.64, 6.1, null], "900 K": [0.063, 0.62, 6.0, null]}, "conductivity_over_relaxation_time_by_axis_1e18_per_ohm_m_s": {"best conducting": {"300 K": [0.075, 0.75, 7.1, null], "600 K": [0.073, 0.73, 6.9, null], "900 K": [0.071, 0.7, 6.8, null]}, "second": {"300 K": [0.064, 0.63, 5.9, null], "600 K": [0.061, 0.61, 5.8, null], "900 K": [0.059, 0.59, 5.7, null]}, "third": {"300 K": [0.062, 0.61, 5.7, null], "600 K": [0.059, 0.59, 5.6, null], "900 K": [0.057, 0.57, 5.5, null]}}, "fermi_level_above_the_conduction_band_bottom_eV": {"300 K": [-0.05, 0.02, 0.18, null], "600 K": [-0.15, -0.02, 0.17, null], "900 K": [-0.28, -0.09, 0.14, null]}, "conductivity_mass_in_electron_masses": {"300 K": [0.42, 0.42, 0.45, null], "600 K": [0.44, 0.44, 0.46, null], "900 K": [0.45, 0.45, 0.47, null]}, "seebeck_mass_in_electron_masses": {"300 K": [0.41, 0.41, 0.43, null], "600 K": [0.42, 0.42, 0.43, null], "900 K": [0.42, 0.43, 0.43, null]}, "highest_power_factor_over_relaxation_time_1e10_W_per_m_K2_s": {"300 K": 2.6, "600 K": 7.4, "900 K": 13}, "doping_at_that_power_factor_per_cm3": {"300 K": 2e+19, "600 K": 7e+19, "900 K": 1e+20}, "seebeck_coefficient_at_that_power_factor_microvolt_per_K": {"300 K": -129, "600 K": -132, "900 K": -136}, "gap_of_these_bands_eV": 5.52}, "ground_state": {"method": "r²SCAN", "program": "dft", "energy_above_hull_meV_per_atom": 0, "magnetic_order": "none"}, "notes_on_the_results": {"notes": ["The bands are r²SCAN's, corrected by a fit to HSE06's own levels at 50 k-points. Near the edges the fit misses a point that is left out of it by about 2 meV, on average.", "The bands have a gap of 5.52 eV, against a gap of 4.31 eV in r²SCAN with spin–orbit coupling.", "Within 0.3 eV of their bottom, the conduction bands have minima at Γ (one valley).", "A null Seebeck coefficient at one doping is where the Fermi level would lie over 0.5 eV beyond the gap, which wasn't calculated."], "on_the_method": {"known_error": "In our only tests with gaps over 1 eV in r²SCAN, on three oxides and TiCoSb, whose gaps reach 2.2 eV, it fell short of all 14 measured coefficients, typically by a third."}}, "run_times": {"this_property": ["r²SCAN+SOC single point with band energies, 4 runs (11 atoms, 80 k-points): from 7 s (bands at 14 k-points) to 17 s (bands at 88 k-points) on 16 vCPUs (AMD EPYC), summing to 50 s.", "Gaussian-process model of a hybrid's correction to the bands, 3 runs: 2 s each on 4 vCPUs (AMD EPYC), summing to 6 s.", "HSE06+SOC single point with band energies, 2 runs (11 atoms, 36 k-points, light settings): 59 s (bands at 16 k-points) and 64 s (bands at 20 k-points) on 16 vCPUs (AMD EPYC).", "BoltzTraP2, band interpolation and Boltzmann transport (11 atoms, 8 bands, 209 irreducible k-points): 6 s on 4 vCPUs (AMD EPYC).", "BoltzTraP2, band interpolation and search for valleys (11 atoms, 8 bands, 209 irreducible k-points): 4 s on 4 vCPUs (AMD EPYC).", "Together these used 47 vCPU-minutes."]}}